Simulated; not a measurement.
{"formula": "C15H8Cl5NO", "space_group": "P-1", "property": "Bader charges", "method": {"name": "r²SCAN+rVV10, with Bader's analysis of the density", "program": "our DFT code", "known_error": "In our tests on over 100 crystals, our DFT code's and VASP's mean charges of an element differed by 0.01 e in the median, and by about 0.3 e at most, in perchlorates, where our DFT code's match a calculation with all the electrons."}, "notes": ["Sites are numbered by element in the order of the structure's list, and are given only where an element's atoms differ by 0.05 e or more.", "A Bader charge is not an oxidation state: in a salt it's usually smaller, and in an alloy it also counts how the atoms share the space.", "Our own script averages the atoms' charges, and gives any maximum of the density on a bond between two like atoms of a non-metal or metalloid to those atoms.", "The remaining notes are on the crystal's structure and ground state.", "In a crystal of molecules, the gap in r²SCAN+rVV10 was typically 35 to 45% narrower than by G₀W₀ in our tests."], "values": {"mean_charges_e": {"C": 0.18, "H": 0.07, "O": -1.16, "N": -1.29, "Cl": -0.17}, "charges_of_unlike_sites_e": {"C1": 0.13, "C2": -0.01, "C3": 0.52, "C4": -0.03, "C5": 0.08, "C6": 0.14, "C7": 0.12, "C8": 0.97, "C9": 0.16, "C10": -0.04, "C11": 0.43, "C12": -0.02, "C13": 0.17, "C14": 0.16, "C15": -0.03, "H1": 0.13, "H2": 0.07, "H3": 0.03, "H4": 0.06, "H5": 0.06, "H6": 0.07, "H7": 0.09, "H8": 0.06}, "mean_basin_volumes_Å3": {"C": 9.4, "H": 6.6, "O": 13.8, "N": 22.5, "Cl": 27.8}}, "structure": {"cell": {"a": 7.607, "b": 8.729, "c": 12.52, "alpha": 101.28, "beta": 99.17, "gamma": 108.8}, "sites": [["C", "2i", 0.0246, 0.3906, 0.2823], ["C", "2i", 0.0386, 0.2761, 0.4538], ["C", "2i", 0.0461, 0.7837, 0.4644], ["C", "2i", 0.0643, 0.6767, 0.6273], ["C", "2i", 0.0904, 0.7034, 0.8373], ["C", "2i", 0.1256, 0.8736, 0.8799], ["C", "2i", 0.1642, 0.6212, 0.9079], ["C", "2i", 0.223, 0.4036, 0.2951], ["C", "2i", 0.2355, 0.9617, 0.9885], ["C", "2i", 0.2329, 0.7938, 0.4629], ["C", "2i", 0.2412, 0.1926, 0.6228], ["C", "2i", 0.2494, 0.685, 0.6262], ["C", "2i", 0.2679, 0.7056, 0.0183], ["C", "2i", 0.3044, 0.8765, 0.0584], ["C", "2i", 0.3323, 0.7434, 0.5434], ["H", "2i", 0.0304, 0.52, 0.295], ["H", "2i", 0.1828, 0.2841, 0.4519], ["H", "2i", 0.2603, 0.1195, 0.547], ["H", "2i", 0.2965, 0.8403, 0.3983], ["H", "2i", 0.2888, 0.15, 0.6942], ["H", "2i", 0.3234, 0.3259, 0.6367], ["H", "2i", 0.3292, 0.6455, 0.6878], ["H", "2i", 0.4759, 0.7477, 0.5419], ["O", "2i", 0.0432, 0.1636, 0.6156], ["N", "2i", 0.3814, 0.4181, 0.3062], ["Cl", "2i", 0.0317, 0.9777, 0.7979], ["Cl", "2i", 0.1298, 0.4125, 0.8595], ["Cl", "2i", 0.287, 0.1726, 0.0349], ["Cl", "2i", 0.3512, 0.6019, 0.1049], ["Cl", "2i", 0.4355, 0.9831, 0.1923]], "relaxed_in": "r²SCAN+rVV10", "starting_structure": "a measured one from the Crystallography Open Database"}, "ground_state": {"method": "r²SCAN+rVV10", "program": "our DFT code", "energy_above_hull_meV_per_atom": 319, "magnetic_order": "none"}, "run_times": {"this_property": ["Our DFT code, r²SCAN+rVV10 single point with Bader charges (60 atoms, 60 k-points): 35 s on 16 vCPUs (AMD EPYC)."]}}